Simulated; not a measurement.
{"formula": "La2PdInO6", "space_group": "P2_1/c", "property": "altermagnetism and spin splitting", "method": {"name": "r²SCAN", "program": "dft", "known_error": "Its classing of a given order agreed with a second analysis for all 137 antiferromagnets in our tests, so it is as sure as the calculated order and structure."}, "notes": ["These values belong to the calculated collinear order, which may well not be the real one, and another order would have others.", "The remaining notes are on the crystal's structure and ground state.", "r²SCAN can choose the wrong magnetic order, or give one to a crystal that really has none."], "caution": "The crystal's structure or ground state is in some doubt; see the notes after the results.", "structure": {"cell": {"a": 5.65, "b": 6.06, "c": 9.756, "beta": 125.12}, "sites": [["La", "4e", 0.2324, 0.0683, 0.7511], ["Pd", "2a", 0, 0, 0], ["In", "2d", 0.5, 0, 0.5], ["O", "4e", 0.1397, 0.1851, 0.4418], ["O", "4e", 0.2497, 0.6895, 0.4495], ["O", "4e", 0.35, 0.0374, 0.2411]], "relaxed_in": "r²SCAN", "starting_structure": "a calculated one from the Alexandria database"}, "values": {"is_altermagnet": false, "largest_spin_moment_within_a_sphere_μB": 0.54, "best_other_order_less_best_altermagnet_meV_per_magnetic_atom": -12}, "ground_state": {"method": "r²SCAN", "program": "dft", "energy_above_hull_meV_per_atom": 61, "magnetic_order": "antiferromagnetic"}, "notes_on_the_results": {"notes": ["In the calculated order, spins are opposed in all of the Pd–Pd pairs at 5.65 Å and in half at 5.74 Å. The real crystal's pattern can be another.", "It isn't an altermagnet, since a translation takes one spin's atoms to the other's, which makes the two spins' bands the same at every k-point. Of the orders that were searched, the best altermagnet lies 12 meV per Pd higher. That compares the best order of each sort on the structure and k-points of the search's rougher runs, and so leaves out what each gains by relaxing.", "The remaining notes are on the crystal's structure and ground state.", "Without a U, the gap in r²SCAN of a compound with moments on an open d shell can be several times too narrow."]}}